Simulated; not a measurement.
{"formula": "CeHgV2O8", "space_group": "I-4m2", "property": "relaxed structure and formation energy", "method": {"name": "r²SCAN", "program": "dft", "known_error": "On oxides and halides in our tests, it missed measured formation enthalpies by 0.07 eV per atom and volumes by 1% on average. Its competing phases and elements may have used any of our builds. Put on one zero, their energies agreed within 0.13 meV per atom in nine of ten, but about one magnetic run in fifty ended in another state."}, "notes": ["A learned potential took the relaxation's first steps, and DFT finished it. No distortion of lower symmetry was looked for, except any that an order of spins or orbitals brings, so the crystal may be unstable against one.", "The values with spin–orbit coupling rest on a further run, with no atom moved. All the others leave it out.", "The hull is built from a list of measured and predicted phases of these elements, in the same method. Most of those were relaxed by a learned potential and then loosely by DFT, which in a few left the potential's cell as it was.", "In our tests the cohesive energies of 22 transition metals missed by 0.4 eV per atom on average, and a compound carries its elements' errors in proportion.", "A label such as V1 counts that element's sites, in the structure's order.", "Our list of phases has no other structure of this formula, so none was compared.", "The gap in r²SCAN is typically 20 to 30% too narrow, by our tests.", "With spin–orbit coupling a gap in r²SCAN is usually too narrow, so it needn't be nearer the real one than the gap without."], "structure": {"cell": {"a": 7.157, "c": 6.439}, "sites": [["Ce", "2a", 0, 0, 0], ["Hg", "2c", 0, 0.5, 0.25], ["V", "2b", 0, 0, 0.5], ["V", "2d", 0, 0.5, 0.75], ["O", "8i", 0.1804, 0, 0.675], ["O", "8i", 0.3078, 0, 0.0926]], "relaxed_in": "r²SCAN", "before_relaxation": {"source": "a calculated one, made by putting other elements into a structure from the Materials Project or the Crystallography Open Database and relaxing it with the learned potential PET-OMat", "space_group": "I-4m2", "cell": {"a": 7.254, "c": 6.528}, "sites": [["Ce", "2a", 0, 0, 0], ["Hg", "2c", 0, 0.5, 0.25], ["V", "2b", 0, 0, 0.5], ["V", "2d", 0, 0.5, 0.75], ["O", "8i", 0.1804, 0, 0.6775], ["O", "8i", 0.3056, 0, 0.0928]]}}, "values": {"formation_energy_eV_per_atom": -2.467, "energy_above_hull_meV_per_atom": 2, "cohesive_energy_eV_per_atom": 5.51, "band_gap_eV": 1.93, "gap_is_direct": false, "least_direct_gap_eV": 1.95, "density_g_per_cm3": 5.75, "volume_Å3_per_atom": 13.74, "magnetic_order": "none", "formation_energy_with_spin_orbit_eV_per_atom": -2.464, "band_gap_with_spin_orbit_eV": 1.72, "least_direct_gap_with_spin_orbit_eV": 1.74, "dimensions_of_bonding": 3, "is_polar": false, "nearest_neighbours_Å": {"V–O": 1.71, "Ce–O": 2.28, "Hg–O": 2.34}, "neighbours": {"Ce": "8 O (4 at 2.28 and 4 at 2.46 Å) [CeO₈ triangular dodecahedron]", "Hg": "8 O (4 at 2.34 and 4 at 2.60 Å)", "V1": "4 O at 1.71 Å [VO₄ tetrahedron, angles 98 to 116°]", "V2": "4 O at 1.71 Å [VO₄ tetrahedron]", "O1": "1 V at 1.71 Å, 1 Hg at 2.34 Å and 1 Ce at 2.46 Å", "O2": "1 V at 1.71 Å, 1 Ce at 2.28 Å and 1 Hg at 2.60 Å"}, "shortest_distances_of_other_pairs_Å": {"Ce–V": 3.22, "Hg–V": 3.22, "Ce–Hg": 3.92, "V–V": 3.92}, "lowest_mixture_of_other_formulas": [{"formula": "HgV2O6", "space_group": "Pbca", "share_of_atoms": 0.75, "formation_energy_eV_per_atom": -2.052, "structure_is_from": "the Materials Project"}, {"formula": "CeO2", "space_group": "Fm-3m", "share_of_atoms": 0.25, "formation_energy_eV_per_atom": -3.718, "structure_is_from": "the Materials Project"}], "energy_above_that_mixture_meV_per_atom": 2}, "notes_on_the_results": {"notes": ["Through its 8 O, Ce shares edges with 4 Hg and 2 V, and corners with 4 V. Through its 8 O, Hg shares edges with 4 Ce and 2 V, and corners with 4 V. Through its 4 O, V1 shares edges with 2 Ce, and corners with 4 Hg. Through its 4 O, V2 shares edges with 2 Hg, and corners with 4 Ce.", "The formation energy is relative to fcc Ce, solid Hg, bcc V and O₂ molecules.", "No moments survive from a start with parallel spins.", "The band gap is indirect, from a point near k = (0.24, 0.24, 0.23) to the zone-boundary point k = (0.5, 0.5, 0.5). The least direct gap lies at Γ. Here k is in the reciprocal axes of the conventional cell."]}, "run_times": {"relaxation_and_ground_state": ["r²SCAN single point, 3 runs (12 atoms): from 5 s (32 k-points) to 24 s (256 k-points) on 4 vCPUs, summing to 46 s.", "r²SCAN relaxation (12 atoms, 4×4×4 k-mesh, 6 steps): 11 s on 4 vCPUs (AMD EPYC 9R45).", "r²SCAN single point with band energies, 2 runs (12 atoms, 4×4×4 k-mesh): 9 s (bands at 10 k-points) and 13 s (bands at 61 k-points) on 4 vCPUs (Intel Xeon 6975P-C).", "r²SCAN single point with band energies (12 atoms, 4×4×4 k-mesh, bands at 41 k-points): 3 s on one H100 GPU.", "r²SCAN+SOC single point with band energies (12 atoms, 32 k-points, bands at 12 k-points): 23 s on 4 vCPUs (Intel Xeon 6975P-C).", "r²SCAN+SOC single point with band energies (12 atoms, 32 k-points, with a search for the band edges over many further k-points): 11 s on 16 vCPUs (AMD EPYC).", "Together these used 9.7 vCPU-minutes and 3 s of an H100."]}}